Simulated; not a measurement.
{"formula": "Ba8RhIn2", "space_group": "C2/m", "property": "magnetic ground state among collinear orders", "method": {"name": "r²SCAN", "program": "dft", "known_error": "On metals with no moment on V to Ni or in an f shell in our tests, it told rightly whether a magnet has a net moment or is an antiferromagnet in 4 of 7, gave moments to 7 of 18 that have no magnetic order, and made weak magnets' moments several times too large. Its competing phases and elements may have used any of our builds. Put on one zero, their energies agreed within 0.13 meV per atom in nine of ten, but about one magnetic run in fifty ended in another state."}, "notes": ["The moments are spins alone, and a site's is that within a sphere whose radius is about 0.4 of its atom's shortest bond.", "A label such as Ba1 counts that element's sites, in the structure's order.", "r²SCAN can give a metal moments that are too large, or that the real one lacks, and can choose the wrong order."], "caution": "Some of these results are doubtful; see the notes after them.", "values": {"magnetic_order": "ferromagnetic", "kind_of_order_is_decided_in_this_method": true, "net_moment_μB_per_formula_unit": 2.26, "magnetisation_T": 0.056, "site_moments_μB": {"Ba1": 0.07, "Ba2": 0.04, "Ba3": 0.07, "Ba4": 0.13, "Rh": -0.11}, "spin_polarisation_at_fermi_level_percent": -13, "list_of_orders": [{"order": "parallel spins", "energy_meV_per_magnetic_atom": 0}, {"order": "spins opposed in all of the Rh–Rh pairs at 7.96 Å", "energy_meV_per_magnetic_atom": 61}, {"order": "no moments", "energy_meV_per_magnetic_atom": 130}]}, "structure": {"cell": {"a": 20.569, "b": 6.159, "c": 7.965, "beta": 110.2}, "sites": [["Ba", "4i", 0.0951, 0, 0.3889], ["Ba", "4i", 0.1466, 0, 0.9364], ["Ba", "4i", 0.288, 0, 0.721], ["Ba", "4i", 0.4804, 0, 0.2127], ["Rh", "2a", 0, 0, 0], ["In", "4i", 0.321, 0, 0.3054]], "relaxed_in": "r²SCAN", "starting_structure": "a calculated one from the Alexandria database"}, "ground_state": {"method": "r²SCAN", "program": "dft", "energy_above_hull_meV_per_atom": 57}, "notes_on_the_results": {"notes": ["By their coarse meshes of k-points, the list's energies can be several meV off.", "The polarisation is averaged over about 0.1 eV, and is negative since it favours the minority spin.", "This is the lowest state found from seven collinear starts. The list's distances and energies, per Rh, are from rougher runs with fewer k-points, on the structure relaxed from parallel spins. Most of the moment lies outside the spheres of the atoms that count as magnetic, so these energies aren't couplings between those atoms' spins."]}}